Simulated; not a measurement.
{"formula": "WAl12", "space_group": "Im-3", "property": "vacancy", "of": {"defect": "W vacancy", "charge": 0}, "method": {"name": "r²SCAN supercell, relaxed in a fixed cell", "program": "dft", "known_error": "In 25 pure metals the vacancy's energy was 0.3 eV from the measured one on average and up to 1.1 eV off; no alloy or metallic compound was checked, and of magnetic compounds only two oxides, whose O vacancies were 0.3 and 0.9 eV too high."}, "notes": ["It is in a supercell of 52 atoms that repeats every 10.7 Å.", "In the compound the chemical potential of W is at most its element's, and wherever it is lower, the vacancy costs less by as much.", "The values leave out spin–orbit coupling."], "structure": {"cell": {"a": 7.539}, "sites": [["W", "2a", 0, 0, 0], ["Al", "24g", 0, 0.1869, 0.3074]], "relaxed_in": "r²SCAN", "starting_structure": "a calculated one from the Materials Project"}, "values": {"formation_energy_with_its_atom_put_in_its_element_eV": 2.1, "the_same_with_no_atom_moved_eV": 2.19, "element_as": "bcc W (space group Im-3m)", "change_of_net_moment_muB": 0.0}, "ground_state": {"method": "r²SCAN", "program": "dft", "energy_above_hull_meV_per_atom": 17, "magnetic_order": "none"}, "notes_on_the_results": {"notes": ["Relaxing moves the nearest atoms: 12 Al by 0.01 Å inwards on average.", "A learned potential (PET-OMat) gave DFT its first guess, and found no other low minimum by pushing the atoms around this vacancy."]}, "run_times": {"this_property": ["The learned potential PET-OMat, relaxations of a supercell with a vacancy (51 atoms, 1 defect position): 18 s on 16 vCPUs (Intel Xeon).", "r²SCAN relaxation in a fixed cell, 2 runs (16 k-points): 8 s (51 atoms, 5 steps) and 10 s (52 atoms, 4 steps) on 16 vCPUs (AMD EPYC).", "r²SCAN single point, 3 runs (51 atoms): from 9 s (16 k-points, spin-polarised) to 17 s (6×6×6 k-mesh) on 16 vCPUs (AMD EPYC), summing to 38 s.", "r²SCAN single point, 3 runs: from 5 s (13 atoms, 4×4×4 k-mesh) to 16 s (51 atoms, 16 k-points) on 4 vCPUs (AMD EPYC), summing to 32 s.", "Together these used 22 vCPU-minutes.", "Its runs, timed or not, include those on the perfect crystal, but not any shared ones behind its element's energy."]}}